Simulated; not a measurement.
{"formula": "Zr5Al4", "space_group": "P6_3/mcm", "property": "electric field gradients and quadrupole couplings", "method": {"name": "r²SCAN", "program": "dft", "known_error": "In our tests on 74 crystals, 83 quadrupole couplings of various elements lay typically 10% from the measured ones, and within 25% four times in five, though small ones can be far off."}, "notes": ["The gradients are for atoms at rest. Vzz is the tensor's principal value of largest size. A coupling is the size of eQVzz/h, for the isotope's tabulated quadrupole moment Q (Stone, IAEA, INDC(NDS)-0833, 2021). A site's number counts its element's sites in the structure's order."], "caution": "Some of these results are doubtful; see the notes after them.", "structure": {"cell": {"a": 8.441, "c": 5.794}, "sites": [["Zr", "4d", "1/3", "2/3", 0], ["Zr", "6g", 0.2902, 0, 0.25], ["Al", "2b", 0, 0, 0], ["Al", "6g", 0.63, 0, 0.25]], "relaxed_in": "r²SCAN", "starting_structure": "a calculated one from the Materials Project"}, "values": {"sites": {"Zr1": {"Vzz_1e21_V_per_m2": 6.93, "asymmetry": 0.0, "isotope": "91Zr", "quadrupole_coupling_size_MHz": 29.5, "highest_NQR_line_MHz": 8.84}, "Zr2": {"Vzz_1e21_V_per_m2": -7.1, "asymmetry": 0.75, "isotope": "91Zr", "quadrupole_coupling_size_MHz": 30.2, "highest_NQR_line_MHz": 8.32}, "Al1": {"Vzz_1e21_V_per_m2": -0.17, "asymmetry": 0.0, "Vzz_axis": "along c (towards a neighbouring Al)", "isotope": "27Al", "quadrupole_coupling_size_MHz": 0.604, "highest_NQR_line_MHz": 0.181}, "Al2": {"Vzz_1e21_V_per_m2": -2.12, "asymmetry": 0.22, "Vzz_axis": "at right angles to c", "isotope": "27Al", "quadrupole_coupling_size_MHz": 7.5, "highest_NQR_line_MHz": 2.23}}}, "ground_state": {"method": "r²SCAN", "program": "dft", "energy_above_hull_meV_per_atom": 64, "magnetic_order": "none"}, "notes_on_the_results": {"notes": ["By Löwdin's projections, Al1's p orbital along the axis of Vzz holds 0.72 electrons, and the two across it 0.74 each on average; Al2's p orbital along the axis of Vzz holds 0.91 electrons, and the two across it 0.76 each on average. These counts move charge from anions to cations, so they compare only between sites with like neighbours, and to about 0.03 electron. In our tests an imbalance of under 0.2 electron followed the gradient poorly.", "At Zr1 and Zr2, a coarser mesh of k-points may change the gradient by up to a quarter, or by 0.04 × 10²¹ V/m² where it is small."]}, "run_times": {"this_property": ["r²SCAN single point with electric field gradients, 2 runs (18 atoms): 10 s (704 k-points) and 10 s (324 k-points) on 16 vCPUs (AMD EPYC).", "r²SCAN single point (18 atoms, 324 k-points): 9 s on 16 vCPUs (AMD EPYC).", "Together these used 7.7 vCPU-minutes."]}}